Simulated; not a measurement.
{"formula": "TiV4Si3", "space_group": "I4/mcm", "property": "Bader charges", "method": {"name": "r²SCAN, with Bader's analysis of the density", "program": "our DFT code", "known_error": "In our tests on over 100 crystals, our DFT code's and VASP's mean charges of an element differed by 0.01 e in the median, and by about 0.3 e at most, in perchlorates, where our DFT code's match a calculation with all the electrons."}, "notes": ["Sites are numbered by element in the order of the structure's list, and are given only where an element's atoms differ by 0.05 e or more.", "A Bader charge is not an oxidation state: in a salt it's usually smaller, and in an alloy it also counts how the atoms share the space.", "Our own script averages the atoms' charges, and gives any maximum of the density on a bond between two like atoms of a non-metal or metalloid to those atoms.", "Electrons between the atoms, as in an electride, count as an atom's unless the density has a maximum there."], "caution": "The crystal's structure or ground state is in some doubt; see the notes after the results.", "structure": {"cell": {"a": 9.53, "c": 4.706}, "sites": [["Ti", "4b", 0, 0.5, 0.25], ["V", "16k", 0.0732, 0.2209, 0], ["Si", "4a", 0, 0, 0.25], ["Si", "8h", 0.1699, 0.6699, 0]], "relaxed_in": "r²SCAN", "starting_structure": "a calculated one from the Materials Project"}, "values": {"mean_charges_e": {"Ti": 0.97, "V": 0.75, "Si": -1.32}, "charges_of_unlike_sites_e": {"Si1": -1.15, "Si2": -1.4}, "mean_basin_volumes_Å3": {"Ti": 10.3, "V": 11.1, "Si": 17.4}}, "ground_state": {"method": "r²SCAN", "program": "our DFT code", "energy_above_hull_meV_per_atom": 91, "magnetic_order": "antiferromagnetic"}, "notes_on_the_results": {"notes": ["The remaining notes are on the crystal's structure and ground state.", "DFT often gives a metal weak moments that the real one lacks, so this one's may not be real."]}, "run_times": {"this_property": ["Our DFT code, r²SCAN single point with Bader charges (16 atoms, 648 k-points, spin-polarised): 1.8 min on 16 vCPUs (Intel Xeon)."]}}